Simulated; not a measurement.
{"film": "amorphous In–Ga oxide (In:Ga = 2:1)", "defect": "one H in an oxygen vacancy", "series": "Single H atoms in oxygen vacancies in amorphous In–Ga oxide (In:Ga = 2:1), from site to site", "method": "Plane-wave PAW DFT in our DFT code, at the one k-point (¼, ¼, ¼) and at the film's own fixed lattice. r²SCAN found the structures, with the middle of a smooth cutoff at 330 eV in the searches and then at 540 eV. HSE06, DD-PBE0 and HISS are single points at those structures, at 510 eV. DD-PBE0 has 1/ε∞ = 0.259 of exact exchange, by the film's calculated ε∞, and HISS is a double range-separated hybrid. An even number of electrons was relaxed without spin, and then tested for a lower magnetic state in r²SCAN, but in the hybrids only at saddles with a narrow gap. \"HSE06, relaxed\" is no single point, but has each structure converged again in HSE06. At each charge DFT relaxed starting structures about the site, and for a full shell that stayed there a learned potential proposed more. The lowest form at the site was taken, which needn't be the lowest in the cell. Where hops were searched, it then settled, step by step, into any lower minimum that it reaches with its electrons kept, either over less than 0.2 eV or, if that minimum is no hop away, by a way no higher than its lowest hop. Values are for the settled form unless they say otherwise. Only forms with the H on metal were searched, and a hydroxyl beside trapped electrons may lie lower. Further electrons count as the defect's if a metal within 4.2 Å of the H has a good share of them, so their trap may be a new bond beside it. Some starts at −1 moved metals or an O by 1 to 3 Å to make room for one, and how fast such a form arises is unknown. The learned potential followed up only the first round of those starts, and only where that gave a new or lower form. A formation energy has the Fermi level at the conduction edge, counts O from ½O₂ and H from ½H₂ at rest, and has Kumagai and Oba's correction for a charge's images. A level (q/q′) is the Fermi level at which those charges tie. Levels are counted from the same method's conduction edge in the perfect cell, with its atoms at rest, so a negative one is in the gap and a positive one in the band. That edge is at Γ, from a 2×2×2 mesh. Electrons that spread over more than a quarter of the atoms are the band's, and give no value. Atoms' shares and charges, lengths and harmonic wavenumbers are r²SCAN's. A free energy adds the ideal gas and three modes for each atom that comes or goes, and no other change in the film's vibrations or edges. To see whether the glass itself had relaxed, each full shell's form was undone, with any missing O put back in the best of up to 25 holes. A form one hop away wasn't, and may include such a gain. It's the end of one of the lowest few hops, and others may end lower. In, Ga and Zn count as bonded to O within 2.65, 2.35 and 2.5 Å, and to H within 2.45, 2.2 and 2.25. A bond to O is broken or made if it passes that by 0.15 Å on both sides. Coordinates are in Å from the O, the vacant site, the H or the middle of two H.", "film's_making": "The film is modelled by 8 cubic, periodic and stoichiometric cells of 180 atoms, with no surface and no hydrogen of their own. A learned potential cooled each from a melt, at 10 K/ps from 1,900 to 700 K, at no pressure. r²SCAN relaxed the cells to zero pressure, though a cube keeps a shear stress of about 1 GPa, and aged them: it put a vacancy (neutral, and +2) or a proton at each O, or a hydride beside each metal atom, relaxed, undid that and relaxed again, and kept any form that was over 0.04 eV lower with no O–O or metal–metal bond. A wider search can still find lower ones. A sputtered or ALD film isn't made so, and its structure may differ.", "known_errors": "At 34 sites r²SCAN's search was repeated with twice the effort and another seed. Of their 60 forms, 49 kept their energy within 0.05 eV. Seven came out lower, by up to 0.4 eV (about 30% of r²SCAN's gap), and four higher, by up to 0.75. Forms in five compositions were relaxed again in cells eight times as large, in r²SCAN at the lower cutoff and with no new search. Some bare vacancies then gave their electrons to the band, and fell by 0.4 to 1.5 eV (30% of r²SCAN's gap or more), so the small cell can hold forms that a film wouldn't. They were all three neutral ones whose filled level lay within 0.3 eV of the conduction edge, three of 13 from there to 0.7, and seven of nine at +1 within 0.6, but none of 13 deeper forms. With electrons kept at the defect, 39 levels moved by 0.05 eV (root mean square; 4% of that gap), and 81 formation energies by 0.06, but 20 others, in which more than five atoms move over 0.5 Å, by 0.18 (15%). At the same structures, 16 r²SCAN levels differed in VASP by 0.04 eV, and 40 formation energies by 0.07 (root mean squares; 3 and 5% of the gap). From each method's conduction edge, 29 levels lay on average 0.57 eV higher in r²SCAN than in the RPA with G₀W₀'s edge, and 0.40 higher in HSE06 (19 and 14% of G₀W₀'s gap). DD-PBE0's and HISS's differed from the RPA's by 2 and 5% of it (root mean squares), though their gaps are 17% wider. Those tests were made before starts that rearrange the film were added at −1. With about twice the starts, that form's energy then stayed within 0.05 eV at 11 of 16 sites, fell at two, by up to 0.7 eV (about half of r²SCAN's gap), and rose at three, by up to 0.5. In cells eight times as large, 20 forms with two electrons trapped beside one H were relaxed again too. Five of the nine whose filled level lay over r²SCAN's conduction edge or within 0.3 eV of it gave them to the band, but none of 11 deeper ones. With their electrons kept, their levels moved by 0.05 eV (root mean square; 3% of r²SCAN's gap). ", "lab_check": "We found no measured thermodynamic level or formation energy of this defect in an amorphous film, so those and their trends with composition are unchecked. In crystalline ZnO, r²SCAN makes H on an O site a shallow donor, as is observed. Five of hydrogen's harmonic wavenumbers in crystalline ZnO and In₂O₃ were 5.3% from measured ones in r²SCAN (root mean square, with the stretches' anharmonicity taken out), which just misses our bar of 5%. This defect's two were 8% low and 5% high. HSE06's gap of amorphous InGaZnO₄ is 21% under measured ones, and DD-PBE0's and HISS's are 8 to 9% over.", "cell": {"atoms": "In48 Ga24 O108", "side_Å": 13.11, "film's_density_g/cm³": 6.44}, "site": "cell 8, site 142 (In2Ga), an O that was chosen at random, apart from its cell's others", "that_O_in_the_perfect_film": {"its_metals_(and_how_many_O_each_has)": "Ga at 1.81 Å (4 O), In at 2.14 Å (6 O), In at 2.28 Å (6 O)", "Bader_charge_e": -1.31, "electron's_potential_energy_over_the_mean_at_O_eV": 0.43, "atoms_within_3.5_Å_xyz": "O 0.00 0.00 0.00; Ga 0.89 -1.27 0.94; In -1.97 -0.60 -0.60; In 0.32 1.81 -1.34; O -1.88 1.54 -0.80; O 2.11 -1.82 -0.40; O -1.06 -1.15 -2.43; O 1.09 -0.72 2.68; O 1.58 0.44 -2.50; O -2.47 -0.78 1.74; O -0.09 -2.86 1.26; In 0.99 -1.56 -2.53; O 0.89 2.56 1.71; O 2.40 2.23 -0.69; In -1.29 2.90 1.11; Ga 2.60 1.91 1.25"}, "cell's_gap_eV": {"r²SCAN": 1.36, "HSE06": 2.33, "DD-PBE0": 3.1, "HISS": 3.3, "HSE06, relaxed": 2.37}, "calculated_static_permittivity_in_the_correction": 14.8, "charges": [{"charge": "+1", "starting_structures": "27", "hydrogen_is": "H on metal", "hydrogen": [{"nearest_O_Å": 2.523, "its_metals": "Ga at 1.61 Å (3 O), In at 2.09 Å (5 O)", "Bader_charge_e": -0.47}], "from_the_chosen_site_Å": 0.42, "film's_change": {"furthest_move": "In by 0.31 Å"}, "atoms_within_3.5_Å_xyz": "H 0.00 0.00 0.00; Ga 0.96 -1.00 0.82; In -1.92 -0.32 -0.77; O -1.50 1.81 -0.91; O 2.20 -1.40 -0.53; O -0.90 -0.81 -2.52; O 1.21 -0.34 2.50; O -2.31 -0.41 1.54; O 0.03 -2.58 1.14; In 0.54 2.46 -1.58; In 1.15 -1.17 -2.71; O 1.58 0.87 -2.61; O -2.02 -2.49 -0.20; Ga -1.76 -2.21 1.82; O 1.02 2.88 1.52", "H's_wavenumbers_cm⁻¹": [1787, 761, 689], "formation_energy_eV": {"r²SCAN": 2.6, "HSE06": 2.54, "DD-PBE0": 2.89, "HISS": 3.12, "HSE06, relaxed": 2.59}, "of_which_the_images'_correction_in_r²SCAN_eV": 0.1, "to_add_for_a_free_energy_eV": {"for its O, against 0.2 bar of O₂": {"100 °C": -0.38}, "for its H, against 0.05 bar of H₂": {"100 °C": 0.32, "250 °C": 0.44}, "note": "Those two gases can't be in equilibrium together. In H₂, water sets a far lower potential for O, which wasn't calculated."}}, {"charge": "0", "starting_structures": "3, of which 3 gave electrons to the conduction band", "no_form": "r²SCAN found none here, and the hybrids weren't tried."}, {"charge": "−1", "starting_structures": "57, of which 52 gave electrons to the conduction band and 2 went to another place or bonding", "hydrogen_is": "H on metal", "hydrogen": [{"nearest_O_Å": 2.427, "its_metals": "Ga at 1.75 Å (5 O), Ga at 1.79 Å (3 O)", "Bader_charge_e": -0.51}], "trapped_electrons": {"of_the_highest_filled_level": "In with 4 O has 18% (and gains 0.56 e), Ga with 3 O has 17% (and gains 0.62 e)", "closest_of_those_metals": "In–Ga at 2.75 Å, against 3.31 in the perfect film"}, "from_the_chosen_site_Å": 1.55, "film's_change": {"furthest_move": "O by 0.52 Å", "move_over_0.5_Å": "1 O", "bonds_broken": "1 In–O"}, "atoms_within_3.5_Å_xyz": "H 0.00 0.00 0.00; Ga 1.17 1.20 0.53; Ga -0.73 -1.62 0.18; O -0.45 2.13 1.08; O -0.53 -1.33 2.04; O 1.17 1.73 -1.41; O 0.71 -2.22 -1.07; O 2.58 -0.13 0.14; In -0.89 1.59 -2.11; O 1.30 0.81 2.48; In -0.77 0.78 2.82; O 0.12 0.00 -3.19; In 2.36 -0.97 2.17; O -2.91 1.01 -1.44; Ga 2.73 -1.93 -0.70", "H's_wavenumbers_cm⁻¹": [1476, 872, 762], "trapped_electrons'_Kohn–Sham_level_eV": {"r²SCAN": 0.04, "HSE06": -0.45, "DD-PBE0": -1.15, "HISS": -0.94, "HSE06, relaxed": -0.6}, "formation_energy_eV": {"r²SCAN": 5.0, "HSE06": 4.67, "DD-PBE0": 4.36, "HISS": 4.72, "HSE06, relaxed": 4.64}, "of_which_the_images'_correction_in_r²SCAN_eV": 0.07, "to_add_for_a_free_energy_eV": {"for its O, against 0.2 bar of O₂": {"100 °C": -0.38}, "for its H, against 0.05 bar of H₂": {"100 °C": 0.31}, "note": "Those two gases can't be in equilibrium together. In H₂, water sets a far lower potential for O, which wasn't calculated."}}], "level_(+1/−1)_from_the_conduction_edge_eV": {"r²SCAN": 1.2, "HSE06": 1.06, "DD-PBE0": 0.74, "HISS": 0.8, "HSE06, relaxed": 1.02}, "stable_charge_at_the_conduction_edge,_before_any_hop": {"r²SCAN": "+1", "HSE06": "+1", "DD-PBE0": "+1", "HISS": "+1", "HSE06, relaxed": "+1"}, "those_methods_agree_on_it": true, "formation_energy_of_this_site's_vacancy_with_no_H,_before_any_settling_elsewhere,_by_charge_eV": {"+2": {"r²SCAN": 2.27, "HSE06": 2.34, "DD-PBE0": 3.03, "HISS": 3.38, "HSE06, relaxed": 2.44}, "0": {"r²SCAN": 3.44, "HSE06": 3.21, "DD-PBE0": 3.25, "HISS": 3.65, "HSE06, relaxed": 3.22}}, "energy_of_filling_it_from_H₂,_for_each_H,_with_electrons_at_the_conduction_edge_eV": {"from charge 0 to +1": {"r²SCAN": -0.84, "HSE06": -0.67, "DD-PBE0": -0.36, "HISS": -0.53, "HSE06, relaxed": -0.63}, "from charge +2 to +1": {"r²SCAN": 0.33, "HSE06": 0.2, "DD-PBE0": -0.14, "HISS": -0.26, "HSE06, relaxed": 0.15}}, "notes": ["At charge −1, in r²SCAN, the highest filled level lies over the conduction edge or within 0.3 eV of it, so in a larger cell the band may take its electrons."], "note_on_the_runs": "A run of rough relaxations has up to four, with the time of all and the steps of the longest.", "run_times": ["rough r²SCAN relaxations of a search, in our DFT code, 14 runs (180 atoms): 48 to 486 s each on 8 vCPUs (AMD EPYC).", "relaxations with a learned potential, and not DFT (180 atoms): 4 s on one shared H100.", "rough r²SCAN relaxations of a search, in our DFT code, 16 runs (180 atoms): 107 to 2,574 s each on 4 vCPUs (AMD EPYC, Intel Xeon).", "r²SCAN relaxation and single point, in our DFT code, 3 runs (180 atoms): 176 to 269 s each on 8 vCPUs (AMD EPYC).", "single points in HSE06, DD-PBE0, HISS, with the search for lower states, in our DFT code, 2 runs (180 atoms): 38 s each on one H200.", "HSE06 relaxation and single point, in our DFT code, 2 runs (180 atoms): 20 s each on one H200.", "r²SCAN force constants by finite differences, in our DFT code, 3 runs (180 atoms): 172 to 214 s each on 8 vCPUs (AMD EPYC).", "single points in HSE06, DD-PBE0, HISS, with the search for lower states, in our DFT code (180 atoms): 46 s on one H100.", "HSE06 relaxation and single point, in our DFT code (180 atoms): 23 s on one H100.", "the molecule O₂ in each method, in our DFT code (2 atoms): 82 s on one H200.", "the molecule H₂ in each method, in our DFT code (2 atoms): 61 s on one H200.", "single points in r²SCAN, HSE06, DD-PBE0, HISS, with the search for lower states, in our DFT code (180 atoms): 149 s on one H200.", "single points in HSE06, with the search for lower states, in our DFT code (180 atoms): 36 s on one H200."]}